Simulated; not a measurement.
{"formula": "Nb2PdPt6", "space_group": "C2/m", "property": "plasma frequency and Fermi velocity", "method": {"name": "r²SCAN", "program": "The DFT code and BoltzTraP2 26.3.1", "known_error": "In our tests on 28 metals, its plasma frequencies missed the measured ones by 13% in the median and were mostly too high, most of all in the magnets Fe and FeSn, at 1.7 and 2.6 times the measured."}, "notes": ["BoltzTraP2 interpolated the bands from 1171 irreducible k-points. The sums over the Fermi surface are at 300 K, without spin–orbit coupling. The plasma frequency is Drude's, unscreened. All electrons are taken to have one mean free path λ, which isn't calculated. Correlations that make electrons heavier are left out."], "values": {"plasma_frequency_eV": 3.15, "rms_fermi_velocity_1e5_m_per_s": 3.42, "resistivity_times_mean_free_path_1e-16_ohm_m2": 18.2, "lowest_plasma_frequency_eV": 2.91, "highest_plasma_frequency_eV": 3.36, "resistivity_times_mean_free_path_along_best_axis_1e-16_ohm_m2": 15.2, "resistivity_times_mean_free_path_along_worst_axis_1e-16_ohm_m2": 22.9}, "structure": {"cell": {"a": 12.003, "b": 3.904, "c": 6.325, "beta": 108.53}, "sites": [["Nb", "4i", 0.4396, 0, 0.6734], ["Pd", "2a", 0, 0, 0], ["Pt", "4i", 0.1023, 0, 0.6638], ["Pt", "4i", 0.22, 0, 0.3366], ["Pt", "4i", 0.3354, 0, 0.9953]], "relaxed_in": "r²SCAN", "starting_structure": "a calculated one from the Alexandria database"}, "ground_state": {"method": "r²SCAN", "program": "dft", "energy_above_hull_meV_per_atom": 68, "magnetic_order": "none"}, "notes_on_the_results": {"notes": ["The plasma frequency is 3.36 eV along b, 3.16 at 12° from a and 2.91 at 12° from the normal to the ab plane, with a root mean square of 3.15. On their own k-mesh, these sums have 0.51 states per eV and atom at the Fermi level.", "The resistivity times λ is 15.2 × 10⁻¹⁶ Ω m² along b, 18.1 at 5° from a and 22.9 at 5° from the normal to the ab plane, with a harmonic mean of 18.2."]}, "run_times": {"this_property": ["r²SCAN single point with band energies, 5 runs (9 atoms, 360 k-points): from 13 s (bands at 153 k-points) to 36 s (bands at 1,171 k-points) on 16 vCPUs (AMD EPYC), summing to 1.7 min.", "BoltzTraP2, band interpolation and Boltzmann transport, 3 runs (9 atoms, 6 bands): from 4 s (153 irreducible k-points) to 7 s (1,171 irreducible k-points) on 4 vCPUs (Intel Xeon), summing to 15 s.", "Together these used 28 vCPU-minutes."]}}